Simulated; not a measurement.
{"material": "amorphous Ti₀.₉Al₀.₁O₁.₉₅ on GaN", "family": "amorphous insulators on GaN and silicon carbide", "design": {"channel": "GaN", "host": "Ti", "guest": "Al", "share": 0.1, "nitrogen": 0}, "what": "one periodic stack of amorphous Ti₀.₉Al₀.₁O₁.₉₅ and GaN(0001), with two interfaces", "formula": "Al4Ga120Ti34H18N120O83", "method": "Quenched from the melt with the learned potential PET-MAD, and partly relaxed in r²SCAN with the channel's inner planes held. The barriers use this stack's line-up, HSE06 edges for the channel, and dielectric-dependent PBE0 edges for the vibrating glass. The channel is two mirrored halves, whose backs are capped with hydrogen and face each other across a gap.", "check_against_measurements": {"summary": "Barriers for holes were compared with 18 photoemission values from three groups, mostly of simple oxides on GaN. A change of insulator within one group's values was 0.63 eV off, against 1.03 eV for predicting no change, but among the metal oxides alone it was hardly better than predicting no change. Barriers for electrons failed the same check (1.6 eV off, no better than no change), and oxynitrides, the interface's own dipole and the other properties are unchecked.", "properties": {"barrier for holes": {"bar": "missed, with an error in a change of 0.63 eV, where 0.5 was allowed and predicting no change gives 1.03", "least_change_taken_as_resolved": "0.65 eV"}}, "failed": {"barrier for electrons": "an error in a change of 1.63 eV, against a bar of 0.50 and 1.60 for predicting no change"}}, "known_limit": "Against 12 measured cases on GaN and SiC, ten of this method's conduction edges were within about 0.8 eV, as often high as low. MgO's was about 3 eV too low, and that of an oxide of Al and Ti 1.5 eV too high. So a change in the barrier for electrons between insulators was no better than predicting none.", "caveats": ["By our own rule, a cell is partly crystallised if its cations' strongest Bragg peak is over half a perfect crystal's. Glassy ones have 0.15 to 0.4 of it, and some lie between.", "The hybrid's gaps of these glasses can miss those of real films by about 2 eV either way. Silica's is 9.9 eV against a measured 8.9 (Afanas'ev and Stesmans, 2000), and MgO's barriers on GaN are 2.3 eV for holes and 0.1 for electrons, against a measured 1.2 and 2.8 (Supardan and colleagues, 2019)."], "why_null": "On GaN, this method put the conduction edge about 3 eV too low for MgO, and 1.5 eV too high for an oxide of Al and Ti, so it gives no barrier for electrons for insulators like those.", "against_photoemission": "This very pair wasn't compared. In the check's TiO₂ on GaN, the insulator's conduction edge over the channel's valence edge is 0.53 eV above one group's measured value, and the barrier for holes is 0.34 eV above one group's measured value. This design may miss by another amount.", "quench_ps": 13.8, "partly_crystallised": false, "strongest_bragg_peak_of_the_cations": 0.268, "barriers_ev": {"electrons": null, "holes": 0.949}, "r2scan_gap_at_one_k_point_ev": 2.357, "largest_force_left_ev_angstrom": 0.107, "structure_from_learned_potential": {"lattice_angstrom": [[9.567, 5.524, 0.0], [-9.567, 5.524, 0.0], [0.0, 0.0, 45.927]], "sites_fractional": [["Ga", 0.0089, 0.5107, 0.6125], ["Ga", 0.1675, 0.842, 0.6117], ["Ga", 0.9961, 0.0015, 0.6108], ["Ga", 0.1616, 0.3333, 0.61], ["Ga", 0.3346, 0.6706, 0.6101], ["Ga", 0.3337, 0.1699, 0.6134], ["Ga", 0.4988, 0.502, 0.6094], ["Ga", 0.6676, 0.8359, 0.6098], ["Ga", 0.5064, 0.0039, 0.6107], ["Ga", 0.664, 0.3348, 0.6114], ["Ga", 0.8338, 0.6688, 0.6105], ["Ga", 0.8333, 0.1711, 0.6103], ["N", 0.1714, 0.6773, 0.5968], ["N", 0.3379, 0.0054, 0.5985], ["N", 0.1667, 0.167, 0.5978], ["N", 0.3298, 0.5002, 0.5967], ["N", 0.5013, 0.8351, 0.5963], ["N", 0.4969, 0.3343, 0.5971], ["N", 0.6678, 0.6679, 0.5964], ["N", 0.8319, 0.003, 0.5963], ["N", 0.6678, 0.1723, 0.5964], ["N", 0.8351, 0.5009, 0.5985], ["N", 0.9994, 0.8366, 0.5965], ["N", 0.9985, 0.3407, 0.5966], ["Ga", 0.1671, 0.6681, 0.5545], ["Ga", 0.334, 0.0008, 0.5552], ["Ga", 0.1671, 0.1665, 0.5549], ["Ga", 0.3326, 0.4999, 0.5543], ["Ga", 0.5002, 0.8336, 0.5542], ["Ga", 0.4992, 0.3327, 0.5546], ["Ga", 0.6672, 0.6669, 0.5541], ["Ga", 0.8333, 0.0004, 0.5541], ["Ga", 0.667, 0.1676, 0.5543], ["Ga", 0.8338, 0.4996, 0.5552], ["Ga", 0.0001, 0.8338, 0.5544], ["Ga", 0.9995, 0.3347, 0.5544], ["N", 0.0, 0.5, 0.5404], ["N", 0.1667, 0.8333, 0.5404], ["N", 0.0, 0.0, 0.5404], ["N", 0.1667, 0.3333, 0.5404], ["N", 0.3333, 0.6667, 0.5404], ["N", 0.3333, 0.1667, 0.5404], ["N", 0.5, 0.5, 0.5404], ["N", 0.6667, 0.8333, 0.5404], ["N", 0.5, 0.0, 0.5404], ["N", 0.6667, 0.3333, 0.5404], ["N", 0.8333, 0.6667, 0.5404], ["N", 0.8333, 0.1667, 0.5404], ["Ga", 0.0, 0.5, 0.4978], ["Ga", 0.1667, 0.8333, 0.4978], ["Ga", 0.0, 0.0, 0.4978], ["Ga", 0.1667, 0.3333, 0.4978], ["Ga", 0.3333, 0.6667, 0.4978], ["Ga", 0.3333, 0.1667, 0.4978], ["Ga", 0.5, 0.5, 0.4978], ["Ga", 0.6667, 0.8333, 0.4978], ["Ga", 0.5, 0.0, 0.4978], ["Ga", 0.6667, 0.3333, 0.4978], ["Ga", 0.8333, 0.6667, 0.4978], ["Ga", 0.8333, 0.1667, 0.4978], ["N", 0.1667, 0.6667, 0.4839], ["N", 0.3333, 1.0, 0.4839], ["N", 0.1667, 0.1667, 0.4839], ["N", 0.3333, 0.5, 0.4839], ["N", 0.5, 0.8333, 0.4839], ["N", 0.5, 0.3333, 0.4839], ["N", 0.6667, 0.6667, 0.4839], ["N", 0.8333, 1.0, 0.4839], ["N", 0.6667, 0.1667, 0.4839], ["N", 0.8333, 0.5, 0.4839], ["N", 0.0, 0.8333, 0.4839], ["N", 1.0, 0.3333, 0.4839], ["Ga", 0.1667, 0.6667, 0.4413], ["Ga", 0.3333, 1.0, 0.4413], ["Ga", 0.1667, 0.1667, 0.4413], ["Ga", 0.3333, 0.5, 0.4413], ["Ga", 0.5, 0.8333, 0.4413], ["Ga", 0.5, 0.3333, 0.4413], ["Ga", 0.6667, 0.6667, 0.4413], ["Ga", 0.8333, 1.0, 0.4413], ["Ga", 0.6667, 0.1667, 0.4413], ["Ga", 0.8333, 0.5, 0.4413], ["Ga", 0.0, 0.8333, 0.4413], ["Ga", 1.0, 0.3333, 0.4413], ["N", 0.0, 0.5, 0.4273], ["N", 0.1667, 0.8333, 0.4273], ["N", 0.0, 0.0, 0.4273], ["N", 0.1667, 0.3333, 0.4273], ["N", 0.3333, 0.6667, 0.4273], ["N", 0.3333, 0.1667, 0.4273], ["N", 0.5, 0.5, 0.4273], ["N", 0.6667, 0.8333, 0.4273], ["N", 0.5, 0.0, 0.4273], ["N", 0.6667, 0.3333, 0.4273], ["N", 0.8333, 0.6667, 0.4273], ["N", 0.8333, 0.1667, 0.4273], ["Ga", 0.0, 0.5, 0.3847], ["Ga", 0.1667, 0.8333, 0.3847], ["Ga", 0.0, 0.0, 0.3847], ["Ga", 0.1667, 0.3333, 0.3847], ["Ga", 0.3333, 0.6667, 0.3847], ["Ga", 0.3333, 0.1667, 0.3847], ["Ga", 0.5, 0.5, 0.3847], ["Ga", 0.6667, 0.8333, 0.3847], ["Ga", 0.5, 0.0, 0.3847], ["Ga", 0.6667, 0.3333, 0.3847], ["Ga", 0.8333, 0.6667, 0.3847], ["Ga", 0.8333, 0.1667, 0.3847], ["N", 0.1667, 0.6667, 0.3708], ["N", 0.3333, 1.0, 0.3708], ["N", 0.1667, 0.1667, 0.3708], ["N", 0.3333, 0.5, 0.3708], ["N", 0.5, 0.8333, 0.3708], ["N", 0.5, 0.3333, 0.3708], ["N", 0.6667, 0.6667, 0.3708], ["N", 0.8333, 1.0, 0.3708], ["N", 0.6667, 0.1667, 0.3708], ["N", 0.8333, 0.5, 0.3708], ["N", 0.0, 0.8333, 0.3708], ["N", 1.0, 0.3333, 0.3708], ["H", 0.3333, 1.0, 0.3486], ["H", 0.1667, 0.1667, 0.3486], ["H", 0.3333, 0.5, 0.3486], ["H", 0.5, 0.8333, 0.3486], ["H", 0.6667, 0.6667, 0.3486], ["H", 0.6667, 0.1667, 0.3486], ["H", 0.8333, 0.5, 0.3486], ["H", 0.0, 0.8333, 0.3486], ["H", 1.0, 0.3333, 0.3486], ["Ga", 0.01, 0.5, 0.9965], ["Ga", 0.1662, 0.83, 0.001], ["Ga", 0.9964, 0.9954, 0.0014], ["Ga", 0.1627, 0.3282, 0.9984], ["Ga", 0.3335, 0.668, 0.0002], ["Ga", 0.3329, 0.1644, 0.0018], ["Ga", 0.5006, 0.4988, 0.9992], ["Ga", 0.6662, 0.832, 0.0006], ["Ga", 0.5008, 0.0016, 0.0014], ["Ga", 0.6687, 0.3345, 0.0001], ["Ga", 0.8324, 0.6633, 0.9995], ["Ga", 0.833, 0.1713, 0.0021], ["N", 0.1683, 0.665, 0.0147], ["N", 0.3316, 0.9975, 0.0145], ["N", 0.1632, 0.1643, 0.0142], ["N", 0.3312, 0.4967, 0.0121], ["N", 0.5011, 0.834, 0.0142], ["N", 0.5001, 0.3334, 0.0138], ["N", 0.6664, 0.6648, 0.0143], ["N", 0.8316, 0.0005, 0.0136], ["N", 0.6651, 0.169, 0.0158], ["N", 0.8408, 0.4998, 0.0122], ["N", 0.9982, 0.8298, 0.0139], ["N", 0.0041, 0.3348, 0.0142], ["Ga", 0.1664, 0.6656, 0.0565], ["Ga", 0.3331, 0.9994, 0.0568], ["Ga", 0.166, 0.167, 0.0566], ["Ga", 0.3328, 0.4992, 0.0556], ["Ga", 0.5001, 0.8334, 0.0566], ["Ga", 0.5006, 0.3338, 0.0564], ["Ga", 0.6667, 0.6662, 0.0565], ["Ga", 0.8329, 0.0001, 0.0566], ["Ga", 0.6664, 0.1673, 0.0573], ["Ga", 0.8354, 0.5, 0.0555], ["Ga", 0.9997, 0.8324, 0.0565], ["Ga", 0.0015, 0.3348, 0.0563], ["N", 0.0, 0.5, 0.0705], ["N", 0.1667, 0.8333, 0.0705], ["N", 0.0, 0.0, 0.0705], ["N", 0.1667, 0.3333, 0.0705], ["N", 0.3333, 0.6667, 0.0705], ["N", 0.3333, 0.1667, 0.0705], ["N", 0.5, 0.5, 0.0705], ["N", 0.6667, 0.8333, 0.0705], ["N", 0.5, 0.0, 0.0705], ["N", 0.6667, 0.3333, 0.0705], ["N", 0.8333, 0.6667, 0.0705], ["N", 0.8333, 0.1667, 0.0705], ["Ga", 0.0, 0.5, 0.1131], ["Ga", 0.1667, 0.8333, 0.1131], ["Ga", 0.0, 0.0, 0.1131], ["Ga", 0.1667, 0.3333, 0.1131], ["Ga", 0.3333, 0.6667, 0.1131], ["Ga", 0.3333, 0.1667, 0.1131], ["Ga", 0.5, 0.5, 0.1131], ["Ga", 0.6667, 0.8333, 0.1131], ["Ga", 0.5, 0.0, 0.1131], ["Ga", 0.6667, 0.3333, 0.1131], ["Ga", 0.8333, 0.6667, 0.1131], ["Ga", 0.8333, 0.1667, 0.1131], ["N", 0.1667, 0.6667, 0.127], ["N", 0.3333, 1.0, 0.127], ["N", 0.1667, 0.1667, 0.127], ["N", 0.3333, 0.5, 0.127], ["N", 0.5, 0.8333, 0.127], ["N", 0.5, 0.3333, 0.127], ["N", 0.6667, 0.6667, 0.127], ["N", 0.8333, 1.0, 0.127], ["N", 0.6667, 0.1667, 0.127], ["N", 0.8333, 0.5, 0.127], ["N", 0.0, 0.8333, 0.127], ["N", 1.0, 0.3333, 0.127], ["Ga", 0.1667, 0.6667, 0.1697], ["Ga", 0.3333, 1.0, 0.1697], ["Ga", 0.1667, 0.1667, 0.1697], ["Ga", 0.3333, 0.5, 0.1697], ["Ga", 0.5, 0.8333, 0.1697], ["Ga", 0.5, 0.3333, 0.1697], ["Ga", 0.6667, 0.6667, 0.1697], ["Ga", 0.8333, 1.0, 0.1697], ["Ga", 0.6667, 0.1667, 0.1697], ["Ga", 0.8333, 0.5, 0.1697], ["Ga", 0.0, 0.8333, 0.1697], ["Ga", 1.0, 0.3333, 0.1697], ["N", 0.0, 0.5, 0.1836], ["N", 0.1667, 0.8333, 0.1836], ["N", 0.0, 0.0, 0.1836], ["N", 0.1667, 0.3333, 0.1836], ["N", 0.3333, 0.6667, 0.1836], ["N", 0.3333, 0.1667, 0.1836], ["N", 0.5, 0.5, 0.1836], ["N", 0.6667, 0.8333, 0.1836], ["N", 0.5, 0.0, 0.1836], ["N", 0.6667, 0.3333, 0.1836], ["N", 0.8333, 0.6667, 0.1836], ["N", 0.8333, 0.1667, 0.1836], ["Ga", 0.0, 0.5, 0.2262], ["Ga", 0.1667, 0.8333, 0.2262], ["Ga", 0.0, 0.0, 0.2262], ["Ga", 0.1667, 0.3333, 0.2262], ["Ga", 0.3333, 0.6667, 0.2262], ["Ga", 0.3333, 0.1667, 0.2262], ["Ga", 0.5, 0.5, 0.2262], ["Ga", 0.6667, 0.8333, 0.2262], ["Ga", 0.5, 0.0, 0.2262], ["Ga", 0.6667, 0.3333, 0.2262], ["Ga", 0.8333, 0.6667, 0.2262], ["Ga", 0.8333, 0.1667, 0.2262], ["N", 0.1667, 0.6667, 0.2401], ["N", 0.3333, 1.0, 0.2401], ["N", 0.1667, 0.1667, 0.2401], ["N", 0.3333, 0.5, 0.2401], ["N", 0.5, 0.8333, 0.2401], ["N", 0.5, 0.3333, 0.2401], ["N", 0.6667, 0.6667, 0.2401], ["N", 0.8333, 1.0, 0.2401], ["N", 0.6667, 0.1667, 0.2401], ["N", 0.8333, 0.5, 0.2401], ["N", 0.0, 0.8333, 0.2401], ["N", 1.0, 0.3333, 0.2401], ["H", 0.3333, 1.0, 0.2623], ["H", 0.1667, 0.1667, 0.2623], ["H", 0.3333, 0.5, 0.2623], ["H", 0.5, 0.8333, 0.2623], ["H", 0.6667, 0.6667, 0.2623], ["H", 0.6667, 0.1667, 0.2623], ["H", 0.8333, 0.5, 0.2623], ["H", 0.0, 0.8333, 0.2623], ["H", 1.0, 0.3333, 0.2623], ["Ti", 0.5639, 0.8057, 0.801], ["Ti", 0.3514, 0.8937, 0.7926], ["O", 0.2561, 0.3609, 0.7475], ["O", 0.1405, 0.2359, 0.8103], ["O", 0.8525, 0.6734, 0.6508], ["O", 0.7135, 0.0606, 0.9172], ["O", 0.6648, 0.6673, 0.916], ["O", 0.8178, 0.2572, 0.6956], ["O", 0.9904, 0.9812, 0.96], ["O", 0.3552, 0.5651, 0.6977], ["O", 0.7042, 0.2432, 0.8545], ["Ti", 0.6721, 0.1671, 0.9436], ["O", 0.1832, 0.2816, 0.87], ["Ti", 0.1315, 0.3167, 0.777], ["O", 0.5894, 0.8224, 0.7636], ["O", 0.6534, 0.4348, 0.8524], ["Ti", 0.1546, 0.5857, 0.8193], ["O", 0.5301, 0.9132, 0.705], ["O", 0.6659, 0.814, 0.6502], ["O", 0.3006, 0.1549, 0.9624], ["O", 0.5306, 0.9805, 0.8084], ["O", 0.9665, 0.5163, 0.8363], ["Ti", 0.6458, 0.5577, 0.7241], ["O", 0.3874, 0.9134, 0.7512], ["O", 0.6718, 0.7738, 0.8629], ["Ti", 0.8223, 0.2385, 0.7668], ["O", 0.9574, 0.3077, 0.9072], ["Al", 0.0889, 0.3976, 0.9338], ["Ti", 0.8242, 0.8743, 0.6769], ["O", 0.9634, 0.1992, 0.7624], ["O", 0.4095, 0.1254, 0.8723], ["Ti", 0.6626, 0.073, 0.6799], ["Ti", 0.2892, 0.4703, 0.8771], ["O", 0.1535, 0.7479, 0.8065], ["O", 0.252, 0.0059, 0.7053], ["Ti", 0.9666, 0.6829, 0.8889], ["O", 0.8123, 0.0144, 0.6928], ["O", 0.1336, 0.8493, 0.8614], ["Ti", 0.2549, 0.9843, 0.8894], ["Ti", 0.8097, 0.8267, 0.8324], ["O", 0.1484, 0.8711, 0.6515], ["O", 0.5233, 0.0394, 0.9624], ["O", 0.9772, 0.8552, 0.6931], ["O", 0.4685, 0.5269, 0.8687], ["O", 0.5439, 0.3963, 0.9048], ["O", 0.682, 0.2587, 0.9071], ["Ti", 0.8498, 0.8296, 0.934], ["O", 0.5697, 0.5345, 0.7591], ["O", 0.8359, 0.9335, 0.9067], ["O", 0.2618, 0.9963, 0.8051], ["O", 0.7798, 0.2432, 0.8057], ["Ti", 0.8357, 0.4143, 0.7124], ["O", 0.3639, 0.7263, 0.8031], ["Al", 0.7056, 0.0897, 0.8308], ["O", 0.4964, 0.5172, 0.6494], ["Ti", 0.2615, 0.3672, 0.7089], ["Ti", 0.6548, 0.5867, 0.8769], ["O", 0.4221, 0.363, 0.7013], ["O", 0.6436, 0.0025, 0.8658], ["O", 0.8312, 0.1649, 0.65], ["Ti", 0.6667, 0.4961, 0.9368], ["O", 0.975, 0.9976, 0.6509], ["O", 0.8105, 0.6491, 0.7433], ["O", 0.3075, 0.8927, 0.9129], ["Ti", 0.2187, 0.7239, 0.9353], ["O", 0.3546, 0.6713, 0.6505], ["O", 0.6592, 0.6979, 0.6978], ["O", 0.8272, 0.2234, 0.9647], ["O", 0.6507, 0.695, 0.8078], ["O", 0.1131, 0.3161, 0.6484], ["O", 0.8948, 0.1755, 0.8519], ["O", 0.6605, 0.3499, 0.9592], ["O", 0.1858, 0.0873, 0.908], ["O", 0.8686, 0.4031, 0.7503], ["O", 0.6666, 0.4097, 0.7076], ["O", 0.5139, 0.1204, 0.6956], ["Ti", 0.0979, 0.873, 0.8217], ["O", 0.1244, 0.1785, 0.6947], ["Ti", 0.988, 0.2302, 0.6768], ["O", 0.8076, 0.6553, 0.9594], ["O", 0.7426, 0.9512, 0.8174], ["Ti", 0.7871, 0.4039, 0.8279], ["Ti", 0.2033, 0.5963, 0.6796], ["O", 0.6214, 0.3192, 0.6507], ["Ti", 0.156, 0.133, 0.9432], ["O", 0.0665, 0.5764, 0.651], ["Al", 0.559, 0.934, 0.7427], ["Ti", 0.0027, 0.7182, 0.6728], ["Ti", 0.7406, 0.6228, 0.7809], ["Ti", 0.1558, 0.0315, 0.6785], ["O", 0.5122, 0.515, 0.9583], ["O", 0.3254, 0.1644, 0.6548], ["O", 0.0889, 0.6376, 0.906], ["Ti", 0.5053, 0.6524, 0.6705], ["O", 0.002, 0.9795, 0.84], ["O", 0.8407, 0.6996, 0.8587], ["O", 0.2283, 0.5531, 0.8509], ["O", 0.9131, 0.7814, 0.8032], ["O", 0.0802, 0.5151, 0.9589], ["O", 0.1326, 0.2873, 0.9566], ["O", 0.6757, 0.1069, 0.7495], ["Al", 0.3673, 0.9346, 0.7092], ["Ti", 0.5015, 0.267, 0.68], ["O", 0.5554, 0.0074, 0.6491], ["O", 0.0982, 0.4028, 0.6984], ["Ti", 0.8005, 0.1971, 0.8878], ["O", 0.7446, 0.478, 0.7967], ["O", 0.1619, 0.7975, 0.9618], ["Ti", 0.6566, 0.8886, 0.8916], ["O", 0.7998, 0.547, 0.9039], ["O", 0.1168, 0.4635, 0.7905], ["O", 0.6653, 0.814, 0.96], ["O", 0.4919, 0.7654, 0.9087], ["O", 0.9669, 0.5831, 0.7004], ["Ti", 0.5745, 0.2833, 0.8789], ["O", 0.986, 0.8128, 0.9142], ["Ti", 0.5082, 0.6778, 0.9409], ["O", 0.2528, 0.4956, 0.9148], ["O", 0.364, 0.6949, 0.9597], ["O", 0.2449, 0.7569, 0.6963], ["Ti", 0.053, 0.1678, 0.8446]]}, "structure_after_r2scan": {"lattice_angstrom": [[9.567, 5.524, 0.0], [-9.567, 5.524, 0.0], [0.0, 0.0, 45.927]], "sites_fractional": [["Ga", 0.0084, 0.509, 0.6126], ["Ga", 0.1672, 0.8407, 0.6116], ["Ga", 0.9959, 0.0002, 0.6106], ["Ga", 0.1618, 0.3323, 0.6102], ["Ga", 0.3348, 0.6697, 0.6101], ["Ga", 0.3333, 0.1681, 0.6132], ["Ga", 0.4989, 0.5012, 0.6095], ["Ga", 0.6676, 0.8346, 0.6098], ["Ga", 0.5064, 0.0026, 0.6108], ["Ga", 0.6636, 0.3337, 0.6117], ["Ga", 0.8339, 0.6677, 0.6104], ["Ga", 0.8332, 0.1701, 0.6102], ["N", 0.1713, 0.6759, 0.597], ["N", 0.3378, 0.004, 0.5984], ["N", 0.1665, 0.1661, 0.5978], ["N", 0.3301, 0.4995, 0.5968], ["N", 0.5015, 0.8341, 0.5964], ["N", 0.4968, 0.3334, 0.5972], ["N", 0.6678, 0.6669, 0.5964], ["N", 0.8318, 0.002, 0.5963], ["N", 0.6677, 0.1713, 0.5965], ["N", 0.8351, 0.4997, 0.5985], ["N", 0.9994, 0.8355, 0.5965], ["N", 0.9988, 0.3395, 0.5966], ["Ga", 0.1671, 0.668, 0.5546], ["Ga", 0.334, 0.0006, 0.5552], ["Ga", 0.1671, 0.1665, 0.5549], ["Ga", 0.3326, 0.4998, 0.5543], ["Ga", 0.5002, 0.8336, 0.5542], ["Ga", 0.4992, 0.3327, 0.5547], ["Ga", 0.6672, 0.6668, 0.5541], ["Ga", 0.8333, 0.0003, 0.5542], ["Ga", 0.667, 0.1675, 0.5544], ["Ga", 0.8338, 0.4994, 0.5552], ["Ga", 0.0, 0.8337, 0.5544], ["Ga", 0.9996, 0.3346, 0.5545], ["N", 0.0, 0.5, 0.5404], ["N", 0.1667, 0.8333, 0.5404], ["N", 0.0, 0.0, 0.5404], ["N", 0.1667, 0.3333, 0.5404], ["N", 0.3333, 0.6667, 0.5404], ["N", 0.3333, 0.1667, 0.5404], ["N", 0.5, 0.5, 0.5404], ["N", 0.6667, 0.8333, 0.5404], ["N", 0.5, 0.0, 0.5404], ["N", 0.6667, 0.3333, 0.5404], ["N", 0.8333, 0.6667, 0.5404], ["N", 0.8333, 0.1667, 0.5404], ["Ga", 0.0, 0.5, 0.4978], ["Ga", 0.1667, 0.8333, 0.4978], ["Ga", 0.0, 0.0, 0.4978], ["Ga", 0.1667, 0.3333, 0.4978], ["Ga", 0.3333, 0.6667, 0.4978], ["Ga", 0.3333, 0.1667, 0.4978], ["Ga", 0.5, 0.5, 0.4978], ["Ga", 0.6667, 0.8333, 0.4978], ["Ga", 0.5, 0.0, 0.4978], ["Ga", 0.6667, 0.3333, 0.4978], ["Ga", 0.8333, 0.6667, 0.4978], ["Ga", 0.8333, 0.1667, 0.4978], ["N", 0.1667, 0.6667, 0.4839], ["N", 0.3333, 1.0, 0.4839], ["N", 0.1667, 0.1667, 0.4839], ["N", 0.3333, 0.5, 0.4839], ["N", 0.5, 0.8333, 0.4839], ["N", 0.5, 0.3333, 0.4839], ["N", 0.6667, 0.6667, 0.4839], ["N", 0.8333, 1.0, 0.4839], ["N", 0.6667, 0.1667, 0.4839], ["N", 0.8333, 0.5, 0.4839], ["N", 0.0, 0.8333, 0.4839], ["N", 1.0, 0.3333, 0.4839], ["Ga", 0.1667, 0.6667, 0.4413], ["Ga", 0.3333, 1.0, 0.4413], ["Ga", 0.1667, 0.1667, 0.4413], ["Ga", 0.3333, 0.5, 0.4413], ["Ga", 0.5, 0.8333, 0.4413], ["Ga", 0.5, 0.3333, 0.4413], ["Ga", 0.6667, 0.6667, 0.4413], ["Ga", 0.8333, 1.0, 0.4413], ["Ga", 0.6667, 0.1667, 0.4413], ["Ga", 0.8333, 0.5, 0.4413], ["Ga", 0.0, 0.8333, 0.4413], ["Ga", 1.0, 0.3333, 0.4413], ["N", 0.0, 0.5, 0.4273], ["N", 0.1667, 0.8333, 0.4273], ["N", 0.0, 0.0, 0.4273], ["N", 0.1667, 0.3333, 0.4273], ["N", 0.3333, 0.6667, 0.4273], ["N", 0.3333, 0.1667, 0.4273], ["N", 0.5, 0.5, 0.4273], ["N", 0.6667, 0.8333, 0.4273], ["N", 0.5, 0.0, 0.4273], ["N", 0.6667, 0.3333, 0.4273], ["N", 0.8333, 0.6667, 0.4273], ["N", 0.8333, 0.1667, 0.4273], ["Ga", 0.0, 0.5, 0.3847], ["Ga", 0.1667, 0.8333, 0.3847], ["Ga", 0.0, 0.0, 0.3847], ["Ga", 0.1667, 0.3333, 0.3847], ["Ga", 0.3333, 0.6667, 0.3847], ["Ga", 0.3333, 0.1667, 0.3847], ["Ga", 0.5, 0.5, 0.3847], ["Ga", 0.6667, 0.8333, 0.3847], ["Ga", 0.5, 0.0, 0.3847], ["Ga", 0.6667, 0.3333, 0.3847], ["Ga", 0.8333, 0.6667, 0.3847], ["Ga", 0.8333, 0.1667, 0.3847], ["N", 0.1667, 0.6667, 0.3708], ["N", 0.3333, 1.0, 0.3708], ["N", 0.1667, 0.1667, 0.3708], ["N", 0.3333, 0.5, 0.3708], ["N", 0.5, 0.8333, 0.3708], ["N", 0.5, 0.3333, 0.3708], ["N", 0.6667, 0.6667, 0.3708], ["N", 0.8333, 1.0, 0.3708], ["N", 0.6667, 0.1667, 0.3708], ["N", 0.8333, 0.5, 0.3708], ["N", 0.0, 0.8333, 0.3708], ["N", 1.0, 0.3333, 0.3708], ["H", 0.3333, 1.0, 0.3486], ["H", 0.1667, 0.1667, 0.3486], ["H", 0.3333, 0.5, 0.3486], ["H", 0.5, 0.8333, 0.3486], ["H", 0.6667, 0.6667, 0.3486], ["H", 0.6667, 0.1667, 0.3486], ["H", 0.8333, 0.5, 0.3486], ["H", 0.0, 0.8333, 0.3486], ["H", 1.0, 0.3333, 0.3486], ["Ga", 0.0096, 0.4983, 0.9967], ["Ga", 0.1655, 0.8281, 0.0007], ["Ga", 0.9963, 0.9939, 0.0011], ["Ga", 0.1622, 0.3264, 0.9985], ["Ga", 0.3333, 0.6669, 0.0001], ["Ga", 0.3324, 0.1631, 0.0015], ["Ga", 0.5004, 0.4979, 0.9993], ["Ga", 0.6654, 0.8305, 0.0006], ["Ga", 0.5008, 0.0009, 0.0011], ["Ga", 0.6683, 0.3335, 0.0], ["Ga", 0.8321, 0.6623, 0.9994], ["Ga", 0.8329, 0.1701, 0.002], ["N", 0.168, 0.6635, 0.0146], ["N", 0.3312, 0.9962, 0.0142], ["N", 0.1631, 0.1627, 0.0141], ["N", 0.3311, 0.4956, 0.0121], ["N", 0.5007, 0.8331, 0.0142], ["N", 0.4997, 0.3322, 0.0137], ["N", 0.6662, 0.6637, 0.0144], ["N", 0.8317, 0.9993, 0.0134], ["N", 0.6653, 0.1682, 0.0156], ["N", 0.8404, 0.4989, 0.0122], ["N", 0.998, 0.8287, 0.0139], ["N", 0.0038, 0.3335, 0.0142], ["Ga", 0.1664, 0.6655, 0.0565], ["Ga", 0.333, 0.9992, 0.0567], ["Ga", 0.166, 0.1668, 0.0565], ["Ga", 0.3327, 0.4991, 0.0557], ["Ga", 0.5, 0.8334, 0.0566], ["Ga", 0.5004, 0.3336, 0.0564], ["Ga", 0.6667, 0.6661, 0.0565], ["Ga", 0.8329, 1.0, 0.0565], ["Ga", 0.6663, 0.1672, 0.0572], ["Ga", 0.8354, 0.5, 0.0555], ["Ga", 0.9996, 0.8322, 0.0565], ["Ga", 0.0013, 0.3346, 0.0563], ["N", 0.0, 0.5, 0.0705], ["N", 0.1667, 0.8333, 0.0705], ["N", 0.0, 0.0, 0.0705], ["N", 0.1667, 0.3333, 0.0705], ["N", 0.3333, 0.6667, 0.0705], ["N", 0.3333, 0.1667, 0.0705], ["N", 0.5, 0.5, 0.0705], ["N", 0.6667, 0.8333, 0.0705], ["N", 0.5, 0.0, 0.0705], ["N", 0.6667, 0.3333, 0.0705], ["N", 0.8333, 0.6667, 0.0705], ["N", 0.8333, 0.1667, 0.0705], ["Ga", 0.0, 0.5, 0.1131], ["Ga", 0.1667, 0.8333, 0.1131], ["Ga", 0.0, 0.0, 0.1131], ["Ga", 0.1667, 0.3333, 0.1131], ["Ga", 0.3333, 0.6667, 0.1131], ["Ga", 0.3333, 0.1667, 0.1131], ["Ga", 0.5, 0.5, 0.1131], ["Ga", 0.6667, 0.8333, 0.1131], ["Ga", 0.5, 0.0, 0.1131], ["Ga", 0.6667, 0.3333, 0.1131], ["Ga", 0.8333, 0.6667, 0.1131], ["Ga", 0.8333, 0.1667, 0.1131], ["N", 0.1667, 0.6667, 0.127], ["N", 0.3333, 1.0, 0.127], ["N", 0.1667, 0.1667, 0.127], ["N", 0.3333, 0.5, 0.127], ["N", 0.5, 0.8333, 0.127], ["N", 0.5, 0.3333, 0.127], ["N", 0.6667, 0.6667, 0.127], ["N", 0.8333, 1.0, 0.127], ["N", 0.6667, 0.1667, 0.127], ["N", 0.8333, 0.5, 0.127], ["N", 0.0, 0.8333, 0.127], ["N", 1.0, 0.3333, 0.127], ["Ga", 0.1667, 0.6667, 0.1697], ["Ga", 0.3333, 1.0, 0.1697], ["Ga", 0.1667, 0.1667, 0.1697], ["Ga", 0.3333, 0.5, 0.1697], ["Ga", 0.5, 0.8333, 0.1697], ["Ga", 0.5, 0.3333, 0.1697], ["Ga", 0.6667, 0.6667, 0.1697], ["Ga", 0.8333, 1.0, 0.1697], ["Ga", 0.6667, 0.1667, 0.1697], ["Ga", 0.8333, 0.5, 0.1697], ["Ga", 0.0, 0.8333, 0.1697], ["Ga", 1.0, 0.3333, 0.1697], ["N", 0.0, 0.5, 0.1836], ["N", 0.1667, 0.8333, 0.1836], ["N", 0.0, 0.0, 0.1836], ["N", 0.1667, 0.3333, 0.1836], ["N", 0.3333, 0.6667, 0.1836], ["N", 0.3333, 0.1667, 0.1836], ["N", 0.5, 0.5, 0.1836], ["N", 0.6667, 0.8333, 0.1836], ["N", 0.5, 0.0, 0.1836], ["N", 0.6667, 0.3333, 0.1836], ["N", 0.8333, 0.6667, 0.1836], ["N", 0.8333, 0.1667, 0.1836], ["Ga", 0.0, 0.5, 0.2262], ["Ga", 0.1667, 0.8333, 0.2262], ["Ga", 0.0, 0.0, 0.2262], ["Ga", 0.1667, 0.3333, 0.2262], ["Ga", 0.3333, 0.6667, 0.2262], ["Ga", 0.3333, 0.1667, 0.2262], ["Ga", 0.5, 0.5, 0.2262], ["Ga", 0.6667, 0.8333, 0.2262], ["Ga", 0.5, 0.0, 0.2262], ["Ga", 0.6667, 0.3333, 0.2262], ["Ga", 0.8333, 0.6667, 0.2262], ["Ga", 0.8333, 0.1667, 0.2262], ["N", 0.1667, 0.6667, 0.2401], ["N", 0.3333, 1.0, 0.2401], ["N", 0.1667, 0.1667, 0.2401], ["N", 0.3333, 0.5, 0.2401], ["N", 0.5, 0.8333, 0.2401], ["N", 0.5, 0.3333, 0.2401], ["N", 0.6667, 0.6667, 0.2401], ["N", 0.8333, 1.0, 0.2401], ["N", 0.6667, 0.1667, 0.2401], ["N", 0.8333, 0.5, 0.2401], ["N", 0.0, 0.8333, 0.2401], ["N", 1.0, 0.3333, 0.2401], ["H", 0.3333, 1.0, 0.2623], ["H", 0.1667, 0.1667, 0.2623], ["H", 0.3333, 0.5, 0.2623], ["H", 0.5, 0.8333, 0.2623], ["H", 0.6667, 0.6667, 0.2623], ["H", 0.6667, 0.1667, 0.2623], ["H", 0.8333, 0.5, 0.2623], ["H", 0.0, 0.8333, 0.2623], ["H", 1.0, 0.3333, 0.2623], ["Ti", 0.5632, 0.8006, 0.8013], ["Ti", 0.351, 0.8881, 0.793], ["O", 0.2567, 0.3575, 0.748], ["O", 0.1416, 0.2282, 0.8102], ["O", 0.8512, 0.6696, 0.6506], ["O", 0.7091, 0.0528, 0.9172], ["O", 0.6622, 0.6609, 0.9162], ["O", 0.8154, 0.2525, 0.6955], ["O", 0.9914, 0.9754, 0.9599], ["O", 0.3547, 0.5578, 0.6973], ["O", 0.7, 0.2333, 0.8542], ["Ti", 0.6731, 0.1627, 0.9435], ["O", 0.1837, 0.2776, 0.8701], ["Ti", 0.1315, 0.3125, 0.7773], ["O", 0.588, 0.8164, 0.7638], ["O", 0.6511, 0.4266, 0.853], ["Ti", 0.1525, 0.5811, 0.8198], ["O", 0.5284, 0.9077, 0.7052], ["O", 0.6663, 0.8111, 0.65], ["O", 0.3, 0.1497, 0.9621], ["O", 0.5313, 0.9751, 0.8085], ["O", 0.9638, 0.5094, 0.8367], ["Ti", 0.6582, 0.5644, 0.7246], ["O", 0.3871, 0.9083, 0.7516], ["O", 0.6733, 0.7678, 0.8631], ["Ti", 0.8218, 0.235, 0.7666], ["O", 0.9553, 0.2957, 0.9073], ["Al", 0.0839, 0.3891, 0.9341], ["Ti", 0.8238, 0.8725, 0.6767], ["O", 0.9644, 0.1979, 0.7622], ["O", 0.407, 0.1153, 0.8737], ["Ti", 0.6618, 0.0697, 0.6799], ["Ti", 0.2873, 0.4654, 0.8775], ["O", 0.1518, 0.7426, 0.8063], ["O", 0.2517, 0.9999, 0.7048], ["Ti", 0.9638, 0.674, 0.8883], ["O", 0.8105, 0.0114, 0.6927], ["O", 0.1337, 0.8422, 0.8616], ["Ti", 0.25, 0.9746, 0.8903], ["Ti", 0.8108, 0.8231, 0.8326], ["O", 0.1465, 0.8661, 0.6515], ["O", 0.5231, 0.0356, 0.9621], ["O", 0.9763, 0.8523, 0.693], ["O", 0.4671, 0.5211, 0.8695], ["O", 0.5419, 0.3877, 0.9054], ["O", 0.6857, 0.2559, 0.907], ["Ti", 0.8546, 0.8217, 0.9337], ["O", 0.5752, 0.5338, 0.759], ["O", 0.835, 0.9263, 0.9072], ["O", 0.2634, 0.9915, 0.806], ["O", 0.7795, 0.2383, 0.8055], ["Ti", 0.8295, 0.4081, 0.7122], ["O", 0.3634, 0.7223, 0.8035], ["Al", 0.7071, 0.0845, 0.8305], ["O", 0.4985, 0.5156, 0.6496], ["Ti", 0.2581, 0.3607, 0.7091], ["Ti", 0.6539, 0.5817, 0.877], ["O", 0.4085, 0.3446, 0.7001], ["O", 0.6492, 0.9964, 0.8656], ["O", 0.832, 0.1635, 0.6498], ["Ti", 0.6613, 0.4893, 0.937], ["O", 0.9746, 0.9944, 0.6507], ["O", 0.8188, 0.6553, 0.7443], ["O", 0.3018, 0.8809, 0.9133], ["Ti", 0.2104, 0.7129, 0.9357], ["O", 0.3553, 0.6678, 0.6504], ["O", 0.6611, 0.6975, 0.6978], ["O", 0.8288, 0.2177, 0.9642], ["O", 0.6516, 0.6904, 0.808], ["O", 0.117, 0.3172, 0.6488], ["O", 0.8961, 0.1723, 0.8511], ["O", 0.66, 0.3457, 0.9593], ["O", 0.1803, 0.0796, 0.908], ["O", 0.8645, 0.3987, 0.75], ["O", 0.6626, 0.4086, 0.708], ["O", 0.5135, 0.1157, 0.6959], ["Ti", 0.0987, 0.8679, 0.8221], ["O", 0.1191, 0.1721, 0.6946], ["Ti", 0.9879, 0.2287, 0.6766], ["O", 0.8062, 0.6525, 0.9594], ["O", 0.7432, 0.946, 0.817], ["Ti", 0.7841, 0.3972, 0.8281], ["Ti", 0.2041, 0.591, 0.6792], ["O", 0.62, 0.3145, 0.6509], ["Ti", 0.155, 0.1289, 0.9432], ["O", 0.0655, 0.5708, 0.6513], ["Al", 0.558, 0.9285, 0.7429], ["Ti", 0.0002, 0.7139, 0.6728], ["Ti", 0.7424, 0.6204, 0.7817], ["Ti", 0.1543, 0.0269, 0.6785], ["O", 0.511, 0.5105, 0.9584], ["O", 0.3234, 0.1574, 0.6544], ["O", 0.0836, 0.6266, 0.9056], ["Ti", 0.5056, 0.6496, 0.6706], ["O", 0.0006, 0.9741, 0.8408], ["O", 0.8403, 0.6916, 0.8583], ["O", 0.2282, 0.55, 0.8514], ["O", 0.9141, 0.7792, 0.8034], ["O", 0.075, 0.5086, 0.9586], ["O", 0.1309, 0.2826, 0.9572], ["O", 0.6767, 0.1009, 0.7493], ["Al", 0.3666, 0.9285, 0.7092], ["Ti", 0.4965, 0.259, 0.6798], ["O", 0.5532, 0.0034, 0.6492], ["O", 0.0966, 0.399, 0.6985], ["Ti", 0.7984, 0.1885, 0.8876], ["O", 0.7443, 0.4733, 0.7969], ["O", 0.1542, 0.7889, 0.9618], ["Ti", 0.6571, 0.8813, 0.8921], ["O", 0.7969, 0.5439, 0.9041], ["O", 0.1143, 0.4581, 0.7912], ["O", 0.6596, 0.8091, 0.9601], ["O", 0.4896, 0.7566, 0.9083], ["O", 0.9595, 0.5778, 0.7003], ["Ti", 0.5725, 0.2751, 0.8793], ["O", 0.9902, 0.8086, 0.9136], ["Ti", 0.506, 0.6741, 0.9411], ["O", 0.2472, 0.4877, 0.9149], ["O", 0.3591, 0.6886, 0.9596], ["O", 0.2437, 0.7505, 0.6963], ["Ti", 0.0538, 0.1637, 0.8445]]}, "definitions": "The barrier for holes is the channel's valence edge less the insulator's, and that for electrons is the insulator's conduction edge less the channel's. By our own rule, the glass's valence edge passes over one filled level for every 20 anions, which in oxides usually puts it 0.2 to 0.7 eV under the highest, and with nitrogen can put it further. Its conduction edge passes over up to as many empty levels that are spread over fewer than ten atoms.", "run_times": ["r²SCAN and HSE06 on the channel's crystal (4 atoms): 11 s on 16 vCPUs (Intel Xeon).", "melt, quench and vibrations of the glass with PET-MAD, 6 runs (106 atoms): 2,330 to 3,290 s each on 4 vCPUs (AMD EPYC).", "r²SCAN relaxation of the glass in the DFT code, 6 runs (106 atoms): 191 to 702 s each on 16 vCPUs (AMD EPYC, Intel Xeon).", "levels of the glass in the DFT code, once with HSE06 and twice with dielectric-dependent PBE0, 6 runs (106 atoms): 245 to 395 s each on 16 vCPUs (AMD EPYC).", "melt and quench of the insulator on the channel with PET-MAD, 10 runs (289 atoms): 728 to 3,036 s each on 16 vCPUs (AMD EPYC, Intel Xeon).", "r²SCAN relaxation of the stack in the DFT code, 10 runs (379 atoms): 353 to 737 s each on 16 vCPUs (AMD EPYC, Intel Xeon)."]}